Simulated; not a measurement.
{"series": "Al(N(CH3)2)2(Cp)* → Al(N(CH3)2)2* + (Cp)* (Cp is cyclopentadienyl, C5H5), on the clean faces of conductors", "what_changes": "the face", "about": "These values are gathered from the members' own records, and the series may have further members that aren't given here. A pair of members is compared in the methods that have both. The methods disagree on it if two put it in opposite orders, each by more than any stated margin, and it's otherwise too close to tell if one is within that margin. Signs are counted likewise. A percentage is null where the mean size is within the margin. Agreement between methods doesn't show that they're right.", "quantities": [{"quantity": "the reaction's energy, in eV", "methods_and_checks": ["Plane-wave PAW DFT. rev-vdW-DF2 made the structures and vibrations, from starts that learned potentials proposed, and r²SCAN+rVV10, optB88-vdW and RPBE are single points on those structures. optB88-vdW is close kin to rev-vdW-DF2, so their agreement shows little, and RPBE has no dispersion, so it binds large fragments too weakly. A star marks what is adsorbed. Each fragment is alone in its cell on a clean face, where a film that grows is crowded and rough. Energies are electronic, with no zero-point energy unless they say so. Against 9 binding energies of H, O and small molecules on Ru, Rh and Ir, derived from measurements, the mean absolute error was 0.33 eV (29% of the mean size) in rev-vdW-DF2, 0.49 (43%) in r²SCAN+rVV10, 0.33 (29%) in optB88-vdW and 0.29 (25%) in RPBE. In rev-vdW-DF2, all of them were too strong. RPBE's error is mostly that of NH₃ and two alkanes, which it binds too weakly or not at all. In rev-vdW-DF2, 7 differences between them of over 0.2 eV (0.61 on average) were 25% off, and 100% had the right sign. So rev-vdW-DF2 missed our pass mark (0.2 eV and 25%, with differences under 50% off and 85% right in sign). Trends between faces are barely tested. No measured case had a halogen, a precursor or a large ligand, or was on Mo or a compound. In all 26 whole reactions that were checked against tabulated enthalpies (of metal halides, carbonyls and RuO₄), all four methods put the way from the gaseous precursor to the film too far uphill, by a mean 1.6 to 1.9 eV a molecule (47% to 57% of the mean size). Their spread doesn't show this error, and how it's shared among the steps is unknown."], "members": [{"member": "Al₃Sc(111)", "rev-vdW-DF2": -0.87, "r²SCAN+rVV10": -0.86, "optB88-vdW": -0.78, "RPBE": -1.23}, {"member": "Al₃Ta(110)", "rev-vdW-DF2": 0.1, "r²SCAN+rVV10": 0.18, "optB88-vdW": 0.12, "RPBE": -0.36}, {"member": "Al₃Ti(110)", "rev-vdW-DF2": -0.22, "r²SCAN+rVV10": -0.18, "optB88-vdW": -0.2, "RPBE": -0.62}, {"member": "CoAl(110)", "note": "Al(N(CH3)2)2(Cp)* had the program's warning on its electronic state: unconfirmed nonmagnetic state. Al(N(CH3)2)2(Cp)* has a ring that lies on the slab, and holds its Al by only one carbon, so it's well on the way to splitting.", "rev-vdW-DF2": -0.01, "r²SCAN+rVV10": 0.24, "optB88-vdW": -0.06, "RPBE": -0.27}, {"member": "D0₂₃-ZrAl₃(110)", "rev-vdW-DF2": -0.18, "r²SCAN+rVV10": -0.16, "optB88-vdW": -0.15, "RPBE": -0.62}, {"member": "IrAl(110)", "note": "Al(N(CH3)2)2(Cp)* has a ring that lies on the slab, and holds its Al by only one carbon, so it's well on the way to splitting.", "rev-vdW-DF2": -0.43, "r²SCAN+rVV10": -0.19, "optB88-vdW": -0.58, "RPBE": -0.61}, {"member": "NiAl(100)", "note": "Al(N(CH3)2)2(Cp)* has a ring that lies on the slab, and holds its Al by only one carbon, so it's well on the way to splitting.", "rev-vdW-DF2": -0.37, "r²SCAN+rVV10": -0.4, "optB88-vdW": -0.3, "RPBE": -0.73}, {"member": "NiAl(110)", "rev-vdW-DF2": -0.05, "r²SCAN+rVV10": -0.25, "optB88-vdW": 0.19, "RPBE": 0.0}, {"member": "Ni₂Al₃(10-11)", "note": "Al(N(CH3)2)2(Cp)* has a ring that lies on the slab, and holds its Al by only one carbon, so it's well on the way to splitting.", "rev-vdW-DF2": -0.34, "r²SCAN+rVV10": -0.33, "optB88-vdW": -0.32, "RPBE": -0.55}, {"member": "RhAl(110)", "note": "Al(N(CH3)2)2(Cp)* has a ring that lies on the slab, and holds its Al by only one carbon, so it's well on the way to splitting.", "rev-vdW-DF2": -0.56, "r²SCAN+rVV10": -0.35, "optB88-vdW": -0.69, "RPBE": -1.03}, {"member": "RuAl(100)", "note": "Al(N(CH3)2)2(Cp)* has a ring that lies on the slab, and holds its Al by only one carbon, so it's well on the way to splitting.", "rev-vdW-DF2": 0.14, "r²SCAN+rVV10": 0.22, "optB88-vdW": 0.16, "RPBE": -0.29}, {"member": "RuAl(110)", "note": "Al(N(CH3)2)2(Cp)* has a ring that lies on the slab, and holds its Al by only one carbon, so it's well on the way to splitting.", "rev-vdW-DF2": 0.17, "r²SCAN+rVV10": 0.11, "optB88-vdW": 0.26, "RPBE": 0.0}, {"member": "γ-TiAl(110)", "rev-vdW-DF2": -0.27, "r²SCAN+rVV10": -0.24, "optB88-vdW": -0.24, "RPBE": -0.64}, {"member": "η₂-CuAl(001)", "note": "Al(N(CH3)2)2(Cp)* has a ring that lies on the slab, and holds its Al by only one carbon, so it's well on the way to splitting.", "rev-vdW-DF2": -0.32, "r²SCAN+rVV10": -0.35, "optB88-vdW": -0.27, "RPBE": -0.59}, {"member": "θ-CuAl₂(001)", "rev-vdW-DF2": -0.13, "r²SCAN+rVV10": 0.06, "optB88-vdW": -0.13, "RPBE": -0.17}, {"member": "θ-CuAl₂(101)", "note": "Al(N(CH3)2)2(Cp)* moves an atom of the slab by 0.96 Å, so it doesn't simply lie on the face as that was cut.", "rev-vdW-DF2": 0.05, "r²SCAN+rVV10": -0.01, "optB88-vdW": 0.16, "RPBE": -0.01}]}, {"quantity": "the barrier, as the rise from the reactants to the highest of them, the top and the products, in eV"}]}